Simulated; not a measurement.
{"formula": "BiNi2BP2O10", "space_group": "P2_1/m", "property": "magnetic ground state among collinear orders", "method": {"name": "r²SCAN+U (U = 2.4 eV on Ni)", "program": "dft", "known_error": "On oxides and halides with a U in our tests, it told rightly whether a magnet has a net moment or is an antiferromagnet in 158 of 184, missed measured ordered moments by 0.3 μB on average, and gave an order to 10 of 11 that really have none."}, "notes": ["The moments are spins alone, and a site's is that within a sphere whose radius is about 0.4 of its atom's shortest bond.", "A label such as O1 counts that element's sites, in the structure's order.", "The values with spin–orbit coupling rest on a further run, with no atom moved and the spins started along c. All the others leave it out.", "In our tests on oxides of divalent Mn or Ni, the gap in r²SCAN with a U was mostly too narrow, by up to 1.8 eV."], "caution": "Some of these results are doubtful; see the notes after them.", "values": {"magnetic_order": "antiferromagnetic", "kind_of_order_is_decided_in_this_method": true, "net_moment_μB_per_formula_unit": 0.0, "site_moments_μB": {"Ni": [1.73, -1.73], "O1": [0.05, -0.05], "O2": [0.07, -0.07]}, "with_spin_orbit": {"sizes_of_spin_moments_μB": {"Ni": 1.73}}, "without_it_on_the_same_k_points": {"sizes_of_spin_moments_μB": {"Ni": 1.73}}, "list_of_orders": [{"order": "the ground state's order (spins opposed in half of the Ni–Ni pairs at 3.24 Å, none at 5.05 Å and all at 5.23 Å)", "energy_meV_per_magnetic_atom": -2.0}, {"order": "spins opposed in half of the Ni–Ni pairs at 3.24 Å, none at 5.05 Å and none at 5.23 Å", "energy_meV_per_magnetic_atom": -2.0}, {"order": "spins opposed in none of the Ni–Ni pairs at 3.24 Å, all at 5.05 Å and none at 5.23 Å", "energy_meV_per_magnetic_atom": -1.8}, {"order": "spins opposed in half of the Ni–Ni pairs at 3.24 Å, all at 5.05 Å and none at 5.23 Å", "energy_meV_per_magnetic_atom": -1.8}, {"order": "spins opposed in all of the Ni–Ni pairs at 3.24 Å, all at 5.05 Å and none at 5.23 Å", "energy_meV_per_magnetic_atom": -1.4}, {"order": "parallel spins", "energy_meV_per_magnetic_atom": 0}]}, "structure": {"cell": {"a": 5.053, "b": 11.26, "c": 6.334, "beta": 107.09}, "sites": [["Bi", "2e", 0.2487, 0.25, 0.0565], ["Ni", "4f", 0.151, 0.6059, 0.6648], ["B", "2e", 0.4377, 0.25, 0.512], ["P", "4f", 0.2937, 0.5645, 0.2144], ["O", "2e", 0.1513, 0.25, 0.3639], ["O", "2e", 0.6258, 0.25, 0.3743], ["O", "4f", 0.0834, 0.5492, 0.3452], ["O", "4f", 0.1463, 0.6253, 0.9921], ["O", "4f", 0.4302, 0.0518, 0.1813], ["O", "4f", 0.4658, 0.1446, 0.6543]], "relaxed_in": "r²SCAN+U (U = 2.4 eV on Ni)", "starting_structure": "a measured one from the Crystallography Open Database"}, "ground_state": {"method": "r²SCAN+U", "program": "dft", "energy_above_hull_meV_per_atom": 0}, "notes_on_the_results": {"notes": ["By their coarse meshes of k-points, the list's energies can be several meV off.", "Spins are opposed in half of the Ni–Ni pairs at 3.24 Å. The spins form alternating (001) layers, 2.0 to 4.1 Å apart.", "This is the lowest state found from 18 collinear starts. The list's distances and energies, per Ni, are from rougher runs with fewer k-points, on the structure relaxed from parallel spins. With the full k-points, and relaxed only where that promised a gain, this state lies 2.1 meV per Ni below parallel spins. The list leaves out further states, from −1.5 up."]}}